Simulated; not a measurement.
{"formula": "Y3ZnAl3Si2", "space_group": "P-62m", "property": "orbital make-up of the electronic states", "method": {"name": "r²SCAN, with Löwdin's projections of the states", "program": "our DFT code", "known_error": "In our tests on 61 crystals, our DFT code and VASP agreed within 0.05 eV on a centre and 1 point on a share nine times in ten, but another choice of orbitals often changes a share by 10 to 60% of itself, and typically moves a centre by 0.1 eV, or by 0.3 for an early metal's d and 0.7 for a metal's p."}, "notes": ["Our DFT code projects the states on free atoms' orbitals, made orthogonal by Löwdin's method, and our own script averages over energy, so counts and shares are approximate.", "A shell's centre is the mean energy of the middle 80% of its filled states, over all its element's atoms, and its marks are the means around their 10% and 90% points. Its count includes its share of the bonds, so a formally empty shell has one too.", "In our tests against measurement (in arXiv:1505.05245 and arXiv:2007.11150), r²SCAN put the d states of Zn and Cd 1.6 to 3.2 eV too high.", "Energies are from the Fermi level, and states are counted down to −17 eV. A shell may have gaps between its marks, so its centre is a mean and needn't be a level. Weight in a distant band can pull a mark far out, and the centre too.", "Densities of states are of both spins, and are converged to about 5%, except beside narrow peaks and in dips. Those at the Fermi level are averaged over about 0.1 eV, so beside a steep edge they take in its tail.", "The rest of the states lies in shells that aren't named, such as most elements' outer s, or in no orbital, as between the atoms. Most metals' empty p shells aren't projected on, so their neighbours' counts and shares take in part of that weight.", "The d shell of Y is wide enough to take in part of the neighbours' states, so its weight in the filled states and at the Fermi level can be too high."], "structure": {"cell": {"a": 6.987, "c": 4.159}, "sites": [["Y", "3f", 0.4037, 0, 0], ["Zn", "1a", 0, 0, 0], ["Al", "3g", 0.7561, 0, 0.5], ["Si", "2d", "1/3", "2/3", 0.5]], "relaxed_in": "r²SCAN", "starting_structure": "a calculated one from the Alexandria database"}, "values": {"filled_shells": {"Y 4d": {"electrons_per_atom": 2.3, "centre_eV": -2.56, "lower_mark_eV": -7.0, "upper_mark_eV": -0.4}, "Zn 3d": {"electrons_per_atom": 9.9, "centre_eV": -8.14, "lower_mark_eV": -8.3, "upper_mark_eV": -7.9}, "Al 3p": {"electrons_per_atom": 2.3, "centre_eV": -3.52, "lower_mark_eV": -8.1, "upper_mark_eV": -0.9}, "Si 3p": {"electrons_per_atom": 3.0, "centre_eV": -2.97, "lower_mark_eV": -5.6, "upper_mark_eV": -1.1}}, "states_at_the_fermi_level_per_eV_per_atom": 0.38, "mean_states_per_eV_per_atom_in_ranges_from_the_fermi_level": {"−1.5 to 0 eV": 0.34, "−0.3 to 0 eV": 0.39, "0 to 0.3 eV": 0.34, "0 to 1.5 eV": 0.46}, "shares_at_the_fermi_level_percent": {"Y 4d": 56, "Al 3p": 19, "Si 3p": 13, "Zn 3d": 1, "the rest": 11}, "states_at_the_fermi_level_per_eV_per_atom_of_its_element": {"Y 4d": 0.64, "Zn 3d": 0.023, "Al 3p": 0.22, "Si 3p": 0.23}}, "ground_state": {"method": "r²SCAN", "program": "our DFT code", "energy_above_hull_meV_per_atom": 18, "magnetic_order": "none"}, "notes_on_the_results": {"notes": ["Within 1.5 eV of the Fermi level the density of states, per eV and atom and averaged over about 0.1 eV, is highest (0.75) at +1.20 eV. Within 1.5 eV of the Fermi level it is lowest (0.14) at −1.25 eV."]}, "run_times": {"this_property": ["Our DFT code, r²SCAN single point with density of states (9 atoms, 324 k-points, 1,936-point k-mesh for the density of states): 13 s on 16 vCPUs (AMD EPYC)."]}}